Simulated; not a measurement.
{"formula": "Ti3Sn7O20", "space_group": "Cmmm", "property": "point defect", "of": {"defect": "O vacancy", "site": ["O", "8o", 0.2029, 0, 0.2987]}, "method": {"name": "HSE06 supercell at one k-point, with the atoms held where r²SCAN left them after a search in PBEsol, and corrected for its size", "program": "VASP 6.6.1, with our DFT code for the band gap and the permittivities, and pydefect 0.10.1 for the correction", "known_error": "Seven anion vacancies' levels were 0.5 eV from measured ones on average."}, "notes": ["VASP then ran HSE06 on three of the defect's structures and on the perfect cell, with the atoms held. Those are the states that were stable in r²SCAN or might become so, and the hybrid hasn't tested any other charge. The valence-band top is the perfect cell's highest level, moved by r²SCAN's step from its k-point to the true top, and the gap of 3.7 eV is HSE06's by our DFT code. These values leave out spin–orbit coupling, which hardly changes the ground state's gap.", "In such a compound of Ti, HSE06's gap may be too wide as well as too narrow, and the levels' depths err with it.", "The remaining notes are on the crystal's structure and ground state.", "The gap in r²SCAN is typically 20 to 30% too narrow, by our tests."], "caution": "Some of these results are doubtful; see the notes after them.", "structure": {"cell": {"a": 6.657, "b": 6.662, "c": 15.678}, "sites": [["Ti", "2a", 0, 0, 0], ["Ti", "4l", 0, 0.5, 0.2995], ["Sn", "2c", 0.5, 0, 0.5], ["Sn", "4k", 0, 0, 0.1993], ["Sn", "4k", 0, 0, 0.3975], ["Sn", "4l", 0, 0.5, 0.0995], ["O", "4h", 0.1942, 0, 0.5], ["O", "4i", 0, 0.2972, 0], ["O", "8n", 0, 0.3088, 0.2032], ["O", "8n", 0, 0.3092, 0.3955], ["O", "8o", 0.1912, 0, 0.0959], ["O", "8o", 0.2029, 0, 0.2987]], "relaxed_in": "r²SCAN", "starting_structure": "a calculated one from the Materials Project"}, "values": {"host_band_gap_eV": 3.7, "stable_charges": [2, 0], "further_charges_may_be_stable": true, "transition_levels": [{"charges": "+2/0", "above_valence_band_eV": 2.42, "below_conduction_band_eV": 1.28}]}, "ground_state": {"method": "r²SCAN", "program": "our DFT code", "energy_above_hull_meV_per_atom": 30, "magnetic_order": "none"}, "notes_on_the_results": {"notes": ["Charges from +2 to 0 were calculated, in a supercell of 120 atoms whose images lie 9.4 Å apart. There, at one mean-value k-point, away from Γ, VASP relaxed eight defect structures with PBEsol, and then, with r²SCAN, the best at each charge that the defect held. A relaxation stops, often at its first step in the second functional, once it is predicted to gain under 4 meV more in the first or 8 meV in the second, and that gain is counted. One that runs out of steps may have up to 50 meV left. The size correction (after Kumagai and Oba) uses a static permittivity of 20 to 23 by axis. Of three sites it is on the one that is lowest at a charge of +2, by 0.02 and 0.58 eV in PBEsol. Its other charges were started only there, and on another site its levels may differ. Of the six sites that O has, only three were calculated.", "As the Fermi level rises through the gap, the defect's charge goes from +2 to 0. (+2/0) lies 2.42 eV above the valence-band top and 1.28 eV below the conduction-band bottom. It takes more than one electron at once (negative U), and there the charge +1 lies 0.13 eV higher. No negative state was found to be stable in the gap.", "Counting from the valence-band top, the study from r²SCAN's energies, in the same gap, has (+2/0) at 2.34 eV.", "At a charge of +2, its nearest Ti (at first 1.98 Å away) moves about 0.3 Å outwards, and its 2 nearest Sn (at first 2.06 Å away) move about 0.2 Å outwards. At a charge of 0, its nearest Ti (at first 1.98 Å away) moves about 0.25 Å outwards, and its 2 nearest Sn (at first 2.06 Å away) move about 0.15 Å inwards.", "No run was made at a negative charge, since the search stops where PBEsol shows no level of the defect's own for more electrons, so such a state isn't ruled out."]}, "run_times": {"this_property": ["Our DFT code, r²SCAN single point (30 atoms, 32 k-points): 15 s on 4 vCPUs (Intel Xeon 6975P-C).", "Our DFT code, HSE06 single point with band energies (30 atoms, 36 k-points, bands at 2 k-points): 78 s on 16 vCPUs (AMD EPYC 9R45).", "Our DFT code, r²SCAN single point with band energies (30 atoms, 50 k-points, bands at 4 k-points): 11 s on 4 vCPUs (AMD EPYC 9R45).", "Our DFT code, r²SCAN DFPT Γ-point phonons, permittivity and Born charges with their ground state (30 atoms, 50 k-points, further k-points of its own for the field's response): 5.3 min on 4 vCPUs (AMD EPYC 9R45).", "pydefect, finite-size charge corrections, 10 runs: 2 to 4 s each on 4 vCPUs, summing to 31 s.", "Its runs, timed or not, include those on the perfect crystal, and the semilocal search for the defect's structures."]}}